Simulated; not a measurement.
{"formula": "SiC", "crystal": "4H-SiC", "space_group": "P6_3mc", "property": "how much a point defect lowers the lattice thermal conductivity", "of": {"defect": "Mo on C's site", "site": "2b (0.3333, 0.6667, 0.4381)", "charge": 0, "unpaired_electrons": 0, "guest's_distance_from_that_site_in_r²SCAN_Å": 1.09, "masses_amu": {"Mo": 96.0, "C": 12.0}, "1e20_per_cm3_as_percent_of_the_atoms": 0.1}, "series": ["Defects on C's site in 4H-SiC, at a charge of 0, as scatterers of heat", "Mo on C's site in 4H-SiC, at each charge, as a scatterer of heat", "Mo on C's site in different crystals, at a charge of 0, as a scatterer of heat"], "method": {"programs": "VASP 6.6.1 for the forces, phono3py 4.13 for three-phonon scattering and the Boltzmann equation, FourPhonon 1.3 for four-phonon scattering, and our own scripts for the sum over the three lowest branches, isotope scattering (by Tamura's formula), relaxations, force constants and T-matrix", "steps": ["The defect's spin and starting structure were taken from a separate search of ours in VASP, among several structures. By that search's energies in r²SCAN, set against HSE06's band edges, this is its stable charge for Fermi levels from 1.81 to 3.02 eV above the valence-band top, in a gap of 3.14 eV.", "It was relaxed in r²SCAN in supercells of 72 and 256 sites, and from r²SCAN's structure in HSE06 and in PBEsol in 72, each at that method's own lattice constants. Since one k-point can distort a defect in the small supercell, r²SCAN relaxed it there with 3 symmetric ones, and the force that one alone then leaves was taken out of the other two methods' relaxations. Its distances and stretching constants are given for the large supercell in r²SCAN, and for the small one in the other two.", "In each of those, force constants were calculated for the guest and its first neighbours, and for any far-moved or spin-bearing atoms and their neighbours, by moves of ±0.02 Å, with symmetry used for equivalent atoms. In r²SCAN's small supercell that was done for the nearest 20 atoms, out to about the second neighbours, and every method takes the outer ones' part from there. HSE06 and PBEsol take the change from the small supercell to the large one from r²SCAN. Further out, to about 8 Å, the change in the force constants comes from the defect's strain and the pure crystal's third-order constants.", "Each phonon's rate of scattering is the T-matrix's, which holds to all orders for one defect in an endless crystal (after Mingo and others, 2010). It's averaged over the defect's orientations, multiplied by the concentration, and added to the phonon's other rates. A rate that is given for a frequency is a weighted mean over the phonons within about 12% of it, each scaled to it as the fourth power (or within about 20% and as the square, for the pure crystal's). So near a sharp resonance it can be far from the rate at that very frequency. Mass and bonds interfere, so their separate parts don't add up to the whole. A resonance here is a frequency at which one scattering channel's phase shift rises through an odd multiple of π/2, where that channel scatters as strongly as it can. It may be sharp or very broad, and is counted only if the shift goes on by at least 0.1π before it falls back. The shifts are found with the crystal's spectrum smoothed over about 0.2% of its highest frequency, so a resonance that needs a sharper feature of that spectrum, such as a flat band's edge, isn't counted. In 200 tests on coarser grids of frequencies and wavevectors, 96% gave the same result within 3%. In the others the lowest resonance moved by up to 60%, or was found on only one grid.", "The pure crystal was relaxed in each method, at 0 K and with no thermal expansion. HSE06's was relaxed in r²SCAN with the hybrid's change in the forces and stress added, as found in a supercell of 72 atoms.", "Its harmonic force constants come from moving each atom by ±0.02 Å, in r²SCAN in a supercell of 256 atoms. HSE06's and PBEsol's are those, plus the method's own difference from r²SCAN in 72 atoms. Each supercell has one k-point, away from Γ, and a cutoff of 420 eV. The dipoles' long-range part has VASP's Born charges in PBEsol, and the electronic permittivity in r²SCAN from our DFT code. It's multiplied by 1.02 in HSE06 and 0.92 in PBEsol, as fitted to their distant force constants.", "Its third- and fourth-order constants were fitted to the forces in small, randomly shaken supercells, in r²SCAN and in PBEsol. HSE06 has no fit of its own. It takes r²SCAN's, with the third order multiplied by 1.03, the ratio of the two methods' cubic forces in one shaken supercell.", "The conductivity is the lattice's alone, with three-phonon, four-phonon and natural isotope scattering, and is a mean over directions unless one is named. Relaxation times were summed over a mesh of 3,703 wavevectors, except in the three lowest branches, which our own script summed over 6,000 distinct ones that crowd towards Γ. There the three- and four-phonon rates are interpolated, with the three-phonon ones near Γ calculated on meshes two and four times as fine. For longer waves than were calculated, both are taken to fall as the square of the frequency. What the full solution of the Boltzmann equation adds to the relaxation times' result was taken from a mesh of 1,125 wavevectors, and the tunnelling between branches was added."], "known_error": "This method missed our pass mark against measurements at 300 K. For 11 impurities that give few free carriers, r²SCAN's added thermal resistivity is typically off by a factor of 1.6, either way, where the mark was 1.5. The worst three are off by 2.5 to 3, and the conductivity itself typically by 22%. Of 21 pairs of their samples that differ clearly, 15 are in the right order. A twelfth impurity gave no result. The change in the force constants is cut off beyond the nearest atoms, in every method alike. Against r²SCAN's own forces for a frozen sound wave, on ten dopants, that put the bonds' part of the scattering off by about 10% in the middle of the acoustic band, and by a typical factor of 1.5 (2.7 at worst) at the lowest frequencies tested, either way. Against published calculations of 12 defects, r²SCAN's added resistivity is within 40% for nine. For three shallow dopants it's about two to four times smaller than theirs, which we haven't explained."}, "results": {"r²SCAN": {"mean_conductivity_at_300_K_W_per_m_K": {"pure": 412, "1e17 per cm³": 409, "1e18 per cm³": 383, "1e19 per cm³": 275, "1e20 per cm³": 125, "1e21 per cm³": 40.3}, "defects_per_cm3_that_lower_it_by": {"a tenth": 1.5e+18, "half": 2.7e+19}, "with_1e20_defects_per_cm3": {"fall_at_300_K_percent": 70, "added_thermal_resistivity_at_300_K_m_K_per_kW": 5.6, "conductivity_at_300_K_with_part_of_the_scattering_W_per_m_K": {"the change of mass alone": 161, "the change of the bonds alone": 198}, "other_conductivities_W_per_m_K": {"across c, at 300 K": {"pure": 438, "with_defects": 127}, "along c, at 300 K": {"pure": 360, "with_defects": 122}, "at 200 K": {"pure": 898, "with_defects": 197}, "at 400 K": {"pure": 260, "with_defects": 95.7}, "at 600 K": {"pure": 150, "with_defects": 68.8}, "with boundaries that limit free paths to 20 nm, at 300 K": {"pure": 32.1, "with_defects": 20.5}, "with boundaries that limit free paths to 100 nm, at 300 K": {"pure": 93.8, "with_defects": 36.7}, "with boundaries that limit free paths to 1000 nm, at 300 K": {"pure": 233, "with_defects": 58.8}}, "below_which_half_of_the_heat_is_carried_by_relaxation_times_at_300_K": {"frequency_THz": {"pure": 5.1}, "free_path_nm": {"pure": 700}}, "mean_scattering_rates_of_phonons_at_300_K_per_ns": {"2 THz": {"by_the_defects": 1.2, "by_their_mass_alone": 0.78, "by_their_bonds_alone": 0.32, "in_the_pure_crystal": 1.9}, "3 THz": {"by_the_defects": 8.6, "by_their_mass_alone": 5.5, "by_their_bonds_alone": 1.7, "in_the_pure_crystal": 6.6}, "4 THz": {"by_the_defects": 59, "by_their_mass_alone": 31, "by_their_bonds_alone": 6.1, "in_the_pure_crystal": 6.6}, "6 THz": {"by_the_defects": 320, "by_their_mass_alone": 360, "by_their_bonds_alone": 64, "in_the_pure_crystal": 22}, "8 THz": {"by_the_defects": 210, "by_their_mass_alone": 93, "by_their_bonds_alone": 200, "in_the_pure_crystal": 30}, "12 THz": {"by_the_defects": 170, "by_their_mass_alone": 71, "by_their_bonds_alone": 160, "in_the_pure_crystal": 100}}}, "lowest_resonance": {"frequency_THz": 5.1}, "the_guest's_neighbours": [{"to": "1 Si", "distance_Å": 2.19, "stretching_constant_eV_per_Å2": 21.4}, {"to": "2 Si", "distance_Å": 2.22, "stretching_constant_eV_per_Å2": 17.1}, {"to": "2 C", "distance_Å": 2.35, "stretching_constant_eV_per_Å2": 6.5}, {"to": "1 Si", "distance_Å": 2.67, "stretching_constant_eV_per_Å2": 1.0}], "C's_neighbours_in_the_pure_crystal": [{"to": "3 Si", "distance_Å": 1.88, "stretching_constant_eV_per_Å2": 10.3}, {"to": "1 Si", "distance_Å": 1.89, "stretching_constant_eV_per_Å2": 9.6}], "principal_stiffnesses_against_moving_that_atom_alone_eV_per_Å2": {"Mo": [20.4, 32.0, 41.1], "C in the pure crystal": [25.0, 25.5, 25.5]}}, "HSE06": {"mean_conductivity_at_300_K_W_per_m_K": {"pure": 454, "1e17 per cm³": 450, "1e18 per cm³": 419, "1e19 per cm³": 297, "1e20 per cm³": 133, "1e21 per cm³": 42.7}, "defects_per_cm3_that_lower_it_by": {"a tenth": 1.4e+18, "half": 2.5e+19}, "with_1e20_defects_per_cm3": {"fall_at_300_K_percent": 71, "added_thermal_resistivity_at_300_K_m_K_per_kW": 5.3, "conductivity_at_300_K_with_part_of_the_scattering_W_per_m_K": {"the change of mass alone": 170, "the change of the bonds alone": 218}, "other_conductivities_W_per_m_K": {"across c, at 300 K": {"pure": 482, "with_defects": 135}, "along c, at 300 K": {"pure": 396, "with_defects": 129}, "at 200 K": {"pure": 973, "with_defects": 207}, "at 400 K": {"pure": 287, "with_defects": 102}, "at 600 K": {"pure": 165, "with_defects": 73.7}, "with boundaries that limit free paths to 20 nm, at 300 K": {"pure": 33.0, "with_defects": 21.1}, "with boundaries that limit free paths to 100 nm, at 300 K": {"pure": 98.2, "with_defects": 38.1}, "with boundaries that limit free paths to 1000 nm, at 300 K": {"pure": 251, "with_defects": 61.7}}, "below_which_half_of_the_heat_is_carried_by_relaxation_times_at_300_K": {"frequency_THz": {"pure": 5.1}, "free_path_nm": {"pure": 820}}, "mean_scattering_rates_of_phonons_at_300_K_per_ns": {"2 THz": {"by_the_defects": 1.1, "by_their_mass_alone": 0.78, "by_their_bonds_alone": 0.28, "in_the_pure_crystal": 1.8}, "3 THz": {"by_the_defects": 8.0, "by_their_mass_alone": 5.5, "by_their_bonds_alone": 1.5, "in_the_pure_crystal": 6.0}, "4 THz": {"by_the_defects": 49, "by_their_mass_alone": 31, "by_their_bonds_alone": 5.3, "in_the_pure_crystal": 5.9}, "6 THz": {"by_the_defects": 350, "by_their_mass_alone": 360, "by_their_bonds_alone": 54, "in_the_pure_crystal": 20}, "8 THz": {"by_the_defects": 210, "by_their_mass_alone": 92, "by_their_bonds_alone": 190, "in_the_pure_crystal": 30}, "12 THz": {"by_the_defects": 170, "by_their_mass_alone": 70, "by_their_bonds_alone": 150, "in_the_pure_crystal": 91}}}, "lowest_resonance": {"frequency_THz": 5.3}, "the_guest's_neighbours": [{"to": "1 Si", "distance_Å": 2.18}, {"to": "2 Si", "distance_Å": 2.21}, {"to": "2 C", "distance_Å": 2.34}, {"to": "1 Si", "distance_Å": 2.68}], "C's_neighbours_in_the_pure_crystal": [{"to": "3 Si", "distance_Å": 1.88, "stretching_constant_eV_per_Å2": 10.8}, {"to": "1 Si", "distance_Å": 1.89, "stretching_constant_eV_per_Å2": 10.1}], "principal_stiffnesses_against_moving_that_atom_alone_eV_per_Å2": {"Mo": [21.5, 32.9, 42.1], "C in the pure crystal": [25.8, 26.3, 26.3]}}, "PBEsol": {"mean_conductivity_at_300_K_W_per_m_K": {"pure": 415, "1e17 per cm³": 410, "1e18 per cm³": 380, "1e19 per cm³": 267, "1e20 per cm³": 120, "1e21 per cm³": 38.9}, "defects_per_cm3_that_lower_it_by": {"a tenth": 1.2e+18, "half": 2.4e+19}, "with_1e20_defects_per_cm3": {"fall_at_300_K_percent": 71, "added_thermal_resistivity_at_300_K_m_K_per_kW": 5.9, "conductivity_at_300_K_with_part_of_the_scattering_W_per_m_K": {"the change of mass alone": 156, "the change of the bonds alone": 193}, "other_conductivities_W_per_m_K": {"across c, at 300 K": {"pure": 440, "with_defects": 122}, "along c, at 300 K": {"pure": 363, "with_defects": 117}, "at 200 K": {"pure": 888, "with_defects": 185}, "at 400 K": {"pure": 262, "with_defects": 92.2}, "at 600 K": {"pure": 151, "with_defects": 66.4}, "with boundaries that limit free paths to 20 nm, at 300 K": {"pure": 31.6, "with_defects": 20.1}, "with boundaries that limit free paths to 100 nm, at 300 K": {"pure": 92.0, "with_defects": 35.8}, "with boundaries that limit free paths to 1000 nm, at 300 K": {"pure": 230, "with_defects": 57.0}}, "below_which_half_of_the_heat_is_carried_by_relaxation_times_at_300_K": {"frequency_THz": {"pure": 4.9}, "free_path_nm": {"pure": 850}}, "mean_scattering_rates_of_phonons_at_300_K_per_ns": {"2 THz": {"by_the_defects": 1.4, "by_their_mass_alone": 0.92, "by_their_bonds_alone": 0.38, "in_the_pure_crystal": 2.2}, "3 THz": {"by_the_defects": 11, "by_their_mass_alone": 6.8, "by_their_bonds_alone": 2.0, "in_the_pure_crystal": 6.0}, "4 THz": {"by_the_defects": 81, "by_their_mass_alone": 42, "by_their_bonds_alone": 7.4, "in_the_pure_crystal": 5.8}, "6 THz": {"by_the_defects": 260, "by_their_mass_alone": 300, "by_their_bonds_alone": 82, "in_the_pure_crystal": 23}, "8 THz": {"by_the_defects": 200, "by_their_mass_alone": 77, "by_their_bonds_alone": 190, "in_the_pure_crystal": 35}, "12 THz": {"by_the_defects": 180, "by_their_mass_alone": 77, "by_their_bonds_alone": 160, "in_the_pure_crystal": 100}}}, "lowest_resonance": {"frequency_THz": 4.9}, "the_guest's_neighbours": [{"to": "1 Si", "distance_Å": 2.2}, {"to": "2 Si", "distance_Å": 2.23}, {"to": "2 C", "distance_Å": 2.33}, {"to": "1 Si", "distance_Å": 2.71}], "C's_neighbours_in_the_pure_crystal": [{"to": "3 Si", "distance_Å": 1.88, "stretching_constant_eV_per_Å2": 10.4}, {"to": "1 Si", "distance_Å": 1.9, "stretching_constant_eV_per_Å2": 9.7}], "principal_stiffnesses_against_moving_that_atom_alone_eV_per_Å2": {"Mo": [19.3, 30.8, 38.0], "C in the pure crystal": [23.9, 24.5, 24.5]}}}, "agreement": "At 300 K, 1e20 of these defects per cm³ lower the mean conductivity by 70% in r²SCAN, 71% in HSE06 and 71% in PBEsol. So the methods agree closely on the added resistivity, whose largest value is 1.12 times the smallest. Beside that of the C that it replaces, the guest's mean stiffness is 23% higher in r²SCAN, 23% higher in HSE06 and 21% higher in PBEsol. In r²SCAN and PBEsol the changes of mass and of the bonds scatter about equally; in HSE06 the change of mass alone scatters more than that of the bonds. The lowest resonance is at 5.1 THz in r²SCAN, 5.3 THz in HSE06 and 4.9 THz in PBEsol.", "structure": {"host": {"cell_in_Å": {"r²SCAN": {"a": 3.076, "c": 10.071}, "HSE06": {"a": 3.069, "c": 10.048}, "PBEsol": {"a": 3.079, "c": 10.08}}, "sites_in_r²SCAN": [["Si", "2a", 0.0, 0.0, 0.0], ["Si", "2b", 0.3333, 0.6667, 0.25], ["C", "2a", 0.0, 0.0, 0.1874], ["C", "2b", 0.3333, 0.6667, 0.4381]], "starting_structure": "a calculated one from the Alexandria database"}, "the_guest's_place_in_r²SCAN_as_fractions_of_the_cell": [0.969, 0.485, 0.389], "nearby_atoms_in_r²SCAN_in_Å_from_the_guest_with_x_along_a_and_y_in_the_plane_of_a_and_b": [["Mo", 0.0, 0.0, 0.0], ["Si", 1.05, 0.61, -1.82], ["Si", 0.96, -1.5, 1.32], ["Si", -0.82, 1.58, 1.32], ["C", -2.25, 0.48, 0.49], ["C", -0.71, -2.18, 0.49], ["C", 0.88, -1.29, -2.06], ["C", -0.67, 1.41, -2.06], ["Si", 2.15, 1.24, 1.0], ["Si", -2.23, 0.47, -1.43], ["Si", -0.7, -2.17, -1.43], ["Si", -2.25, -1.3, 1.15], ["C", -2.25, -1.3, -2.06], ["C", -0.74, 3.25, 0.51]]}, "notes": {"on all the methods": ["These values are for this defect alone, spread at random, with no clusters or precipitates. The higher concentrations may be far more than the crystal can dissolve.", "In r²SCAN the guest has moved 1.1 Å off the site of the C that it replaces, so it isn't a plain substitution, and is more like an interstitial beside a vacancy.", "Spin–orbit coupling is left out.", "In r²SCAN, the added resistivity at 1e20 per cm³ changes by 4.2% without the finest mesh of wavevectors, by relaxation times, and by 5.4% if the second neighbours' own force constants come from the strain alone.", "In the small supercell, one k-point leaves a force of up to 0.18 eV/Å in r²SCAN on the structure that was relaxed with several. So the defect feels its periodic images strongly there, and the other methods' differences from r²SCAN are less sure.", "The pure crystal's own force constants and scattering rates were calculated once beforehand, in 392 core-hours, which the runs below leave out."]}, "run_times": ["r²SCAN relaxation in VASP, 2 runs (72 to 256 atoms): 501 to 1,753 s each on 32 vCPUs (AMD EPYC).", "r²SCAN relaxation in VASP (72 atoms): 97 s on 16 vCPUs (AMD EPYC).", "r²SCAN force constants in VASP, 2 runs (72 atoms): 377 to 2,199 s each on 16 vCPUs (AMD EPYC).", "the change in the force constants, and the supercell's stability, 4 runs: 2 s each on 4 vCPUs (AMD EPYC, Intel Xeon).", "r²SCAN force constants in VASP, 6 runs (256 atoms): 1,204 to 2,244 s each on 32 vCPUs (AMD EPYC, Intel Xeon).", "the T-matrix, and the Boltzmann equation in phono3py, 3 runs: 280 to 414 s each on 16 vCPUs (AMD EPYC).", "the scattering's phase shifts, for any resonances, 3 runs: 76 to 95 s each on 16 vCPUs (AMD EPYC).", "HSE06 relaxation in VASP (72 atoms): 276 s on 16 vCPUs (Intel Xeon).", "HSE06 force constants in VASP, 2 runs (72 atoms): 610 to 2,143 s each on 16 vCPUs (AMD EPYC).", "PBEsol relaxation in VASP (72 atoms): 74 s on 16 vCPUs (Intel Xeon).", "PBEsol force constants in VASP (72 atoms): 779 s on 16 vCPUs (AMD EPYC)."]}